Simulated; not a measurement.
{"formula": "KCa2TcN4", "space_group": "Pmn2_1", "property": "orbital make-up of the electronic states", "method": {"name": "r²SCAN, with Löwdin's projections of the states", "program": "our DFT code", "known_error": "In our tests on 61 crystals, our DFT code and VASP agreed within 0.05 eV on a centre and 1 point on a share nine times in ten, but another choice of orbitals often changes a share by 10 to 60% of itself, and typically moves a centre by 0.1 eV, or by 0.3 for an early metal's d and 0.7 for a metal's p."}, "notes": ["Our DFT code projects the states on free atoms' orbitals, made orthogonal by Löwdin's method, and our own script averages over energy, so counts and shares are approximate.", "A shell's centre is the mean energy of the middle 80% of its filled states, over all its element's atoms, and its marks are the means around their 10% and 90% points. Its count includes its share of the bonds, so a formally empty shell has one too.", "What a shell has below the lowest energy that is counted, as in the 2s bands of N, O and F, is left out, so its count can be short.", "Energies are from the valence-band top, and states are counted down to −12 eV, or −17 for K 3p. A shell may have gaps between its marks, so its centre is a mean and needn't be a level. Weight in a distant band can pull a mark far out, and the centre too.", "The shares of the highest filled and the lowest empty state are means over any states that are degenerate with them. Those within 0.3 eV can differ, since a flatter band nearby can outweigh that state.", "The rest of the states lies in shells that aren't named, such as most elements' outer s, or in no orbital, as between the atoms. Most metals' empty p shells aren't projected on, so their neighbours' counts and shares take in part of that weight.", "The empty d shell of Ca is projected on for the shares, and not for the counts.", "The d shell of Ca is wide enough to take in part of the neighbours' states, so its weight in the filled states can be too high.", "The remaining notes are on the crystal's structure and ground state.", "One of its competing phases is an azide, and r²SCAN makes azides too stable beside N₂. So an azide can seem stable though the real one would release energy by giving off N₂.", "The gap in r²SCAN is typically 20 to 30% too narrow, by our tests."], "structure": {"cell": {"a": 8.42, "b": 5.829, "c": 5.627}, "sites": [["K", "2a", 0, 0.2173, 0], ["Ca", "4b", 0.248, 0.2962, 0.4872], ["Tc", "2a", 0, 0.8037, 0.4608], ["N", "2a", 0, 0.1092, 0.5103], ["N", "2a", 0, 0.7614, 0.1447], ["N", "4b", 0.1813, 0.6793, 0.5788]], "relaxed_in": "r²SCAN", "starting_structure": "a calculated one from the Alexandria database"}, "values": {"filled_shells": {"K 3p": {"electrons_per_atom": 6.0, "centre_eV": -13.03, "lower_mark_eV": -13.5, "upper_mark_eV": -12.4}, "Tc 4d": {"electrons_per_atom": 4.5, "centre_eV": -3.82, "lower_mark_eV": -4.1, "upper_mark_eV": -3.6}, "N 2p": {"electrons_per_atom": 4.3, "centre_eV": -1.65, "lower_mark_eV": -3.9, "upper_mark_eV": -0.2}}, "shares_within_0.3_eV_of_the_valence_band_top_percent": {"N 2p": 91, "Ca 3d": 6, "the rest": 3}, "shares_within_0.3_eV_of_the_conduction_band_bottom_percent": {"Tc 4d": 43, "N 2p": 31, "Ca 3d": 16, "the rest": 10}, "shares_of_the_highest_filled_state_percent": {"N 2p": 94, "Ca 3d": 3, "the rest": 3}, "shares_of_the_lowest_empty_state_percent": {"Tc 4d": 43, "N 2p": 29, "Ca 3d": 13, "the rest": 15}}, "ground_state": {"method": "r²SCAN", "program": "our DFT code", "energy_above_hull_meV_per_atom": 0, "magnetic_order": "none"}, "notes_on_the_results": {"notes": ["The highest energy at which K 3p holds most of the states is −13.07 eV, with no empty range between that and the next filled states."]}, "run_times": {"this_property": ["Our DFT code, r²SCAN single point with density of states, 2 runs (16 atoms, 75 k-points, 700-point k-mesh for the density of states): 73 to 85 s each on 16 vCPUs (Intel Xeon).", "Of these, the runs added for the analysis of the shells (methods run: r²SCAN) used 19 vCPU-minutes.", "Of these, the runs added for the analysis of the band edges (methods run: r²SCAN) used 23 vCPU-minutes.", "A calculation may also rest on runs that weren't added for it."]}}